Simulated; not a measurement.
{"formula": "Mg3RhBi", "space_group": "Pmma", "property": "electric field gradients and quadrupole couplings", "method": {"name": "r²SCAN", "program": "dft", "known_error": "In our tests on 74 crystals, 83 quadrupole couplings of various elements lay typically 10% from the measured ones, and within 25% four times in five, though small ones can be far off."}, "notes": ["The gradients are for atoms at rest. Vzz is the tensor's principal value of largest size. A coupling is the size of eQVzz/h, for the isotope's tabulated quadrupole moment Q (Stone, IAEA, INDC(NDS)-0833, 2021, and for Bi arXiv:2503.19488). A site's number counts its element's sites in the structure's order. The gradients are calculated with harder PAW data than usual, which can change the gradients at elements other than Bi by about a tenth.", "Spin–orbit coupling is left out, which can move the gradients at and beside Bi. In our tests it moved some heavy elements' by next to nothing, and Bi's in Bi₂Se₃ by over half."], "caution": "Some of these results are doubtful; see the notes after them.", "structure": {"cell": {"a": 8.648, "b": 3.133, "c": 7.999}, "sites": [["Mg", "2e", 0.25, 0, 0.0419], ["Mg", "4i", 0.0359, 0, 0.7329], ["Rh", "2b", 0, 0.5, 0], ["Bi", "2f", 0.25, 0.5, 0.4697]], "relaxed_in": "r²SCAN", "starting_structure": "a calculated one from the Alexandria database"}, "values": {"sites": {"Mg1": {"Vzz_1e21_V_per_m2": -2.97, "asymmetry": 0.9, "isotope": "25Mg", "quadrupole_coupling_size_MHz": 14.3, "highest_NQR_line_MHz": 3.85}, "Mg2": {"Vzz_1e21_V_per_m2": 1.66, "asymmetry": 0.53, "isotope": "25Mg", "quadrupole_coupling_size_MHz": 8.0, "highest_NQR_line_MHz": 2.29}, "Rh": {"Vzz_1e21_V_per_m2": -10.5, "asymmetry": 0.35}, "Bi": {"Vzz_1e21_V_per_m2": 45.6, "asymmetry": 0.06, "Vzz_axis": "along b (towards a neighbouring Bi)", "isotope": "209Bi", "quadrupole_coupling_size_MHz": 465, "highest_NQR_line_MHz": 77.5}}}, "ground_state": {"method": "r²SCAN", "program": "dft", "energy_above_hull_meV_per_atom": 107, "magnetic_order": "none"}, "notes_on_the_results": {"notes": ["At Bi, a coarser mesh of k-points changes the gradient by 8%.", "By Löwdin's projections, Bi's p orbital along the axis of Vzz holds 1.10 electrons, and the two across it 1.55 each on average. These counts move charge from anions to cations, so they compare only between sites with like neighbours, and to about 0.03 electron. In our tests such counts followed large changes of a gradient, but not always those of about 10%.", "At Mg1, Mg2 and Rh, a coarser mesh of k-points may change the gradient by up to a quarter, or by 0.04 × 10²¹ V/m² where it is small.", "Where the asymmetry is near 1, Vzz's sign and axis say little."]}, "run_times": {"this_property": ["r²SCAN single point with electric field gradients, 2 runs (10 atoms, 800 eV cutoff): 24 s (800 k-points) and 54 s (1,872 k-points) on 16 vCPUs (AMD EPYC).", "r²SCAN single point (10 atoms, 384 k-points): 47 s on 4 vCPUs (AMD EPYC).", "Together these used 24 vCPU-minutes."]}}